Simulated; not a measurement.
{"formula": "NbZnAl2", "space_group": "I-4m2", "property": "electric field gradients and quadrupole couplings", "method": {"name": "r²SCAN", "program": "dft", "known_error": "In our tests on 74 crystals, 83 quadrupole couplings of various elements lay typically 10% from the measured ones, and within 25% four times in five, though small ones can be far off."}, "notes": ["The gradients are for atoms at rest. Vzz is the tensor's principal value of largest size. A coupling is the size of eQVzz/h, for the isotope's tabulated quadrupole moment Q (Stone, IAEA, INDC(NDS)-0833, 2021). A site's number counts its element's sites in the structure's order."], "caution": "Some of these results are doubtful; see the notes after them.", "structure": {"cell": {"a": 3.765, "c": 8.807}, "sites": [["Nb", "2a", 0, 0, 0], ["Zn", "2c", 0, 0.5, 0.25], ["Al", "2b", 0, 0, 0.5], ["Al", "2d", 0, 0.5, 0.75]], "relaxed_in": "r²SCAN", "starting_structure": "a calculated one from the Alexandria database"}, "values": {"sites": {"Nb": {"Vzz_1e21_V_per_m2": -5.23, "asymmetry": 0.0, "isotope": "93Nb", "quadrupole_coupling_size_MHz": 40.5, "highest_NQR_line_MHz": 6.74}, "Zn": {"Vzz_1e21_V_per_m2": -3.63, "asymmetry": 0.0, "isotope": "67Zn", "quadrupole_coupling_size_MHz": 10.7, "highest_NQR_line_MHz": 3.21}, "Al1": {"Vzz_1e21_V_per_m2": 4.16, "asymmetry": 0.0, "Vzz_axis": "along c", "isotope": "27Al", "quadrupole_coupling_size_MHz": 14.7, "highest_NQR_line_MHz": 4.42}, "Al2": {"Vzz_1e21_V_per_m2": -1.81, "asymmetry": 0.0, "Vzz_axis": "along c", "isotope": "27Al", "quadrupole_coupling_size_MHz": 6.4, "highest_NQR_line_MHz": 1.92}}}, "ground_state": {"method": "r²SCAN", "program": "dft", "energy_above_hull_meV_per_atom": 95, "magnetic_order": "none"}, "notes_on_the_results": {"notes": ["By Löwdin's projections, Al1's p orbital along the axis of Vzz holds 0.65 electrons, and the two across it 0.81 each on average; Al2's p orbital along the axis of Vzz holds 0.85 electrons, and the two across it 0.87 each on average. These counts move charge from anions to cations, so they compare only between sites with like neighbours, and to about 0.03 electron. In our tests an imbalance of under 0.2 electron followed the gradient poorly.", "At Nb and Zn, a coarser mesh of k-points may change the gradient by up to a quarter, or by 0.04 × 10²¹ V/m² where it is small."]}, "run_times": {"this_property": ["r²SCAN single point with electric field gradients (4 atoms, 16,200 k-points): 22 s on 16 vCPUs (Intel Xeon).", "r²SCAN single point with electric field gradients (4 atoms, 6,912 k-points): 50 s on 4 vCPUs (Intel Xeon).", "r²SCAN single point (4 atoms, 3,888 k-points): 39 s on 4 vCPUs (Intel Xeon).", "Together these used 12 vCPU-minutes."]}}